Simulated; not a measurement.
{"formula": "K3Ca2PaTe6", "space_group": "C2/m", "property": "refractive index and optical absorption", "method": {"name": "r²SCAN+rVV10 by independent particles, moved to HSE06's gap, without excitons, local fields, phonons or spin–orbit coupling", "program": "dft", "known_error": "In our tests on 54 crystals with direct gaps over 1.2 eV, it missed the refractive index measured below the gap by 3% on average, while Abbe numbers were about a quarter too high, and absorption near the edge was often only half the measured."}, "notes": ["If p, d or f levels of Pa and Te form a band edge, spin–orbit coupling mixes them, which can brighten a weak or forbidden transition, though not one that parity forbids, and can shrink the spread between polarisations. r²SCAN+rVV10 misplaces the f levels of Pa, so the transitions from or to them are unreliable.", "The onsets share the error of HSE06's gap. In our three tests on gaps that end in an empty f level, HSE06 without spin–orbit coupling lay 0 to 1.1 eV above the measured optical gap.", "The remaining notes are on the crystal's structure and ground state.", "Few compounds of Pa have been made, so a missing competing phase is likelier than usual.", "The gap in r²SCAN+rVV10 is typically 20 to 30% too narrow, by our tests.", "With spin–orbit coupling a gap in r²SCAN+rVV10 is usually too narrow, so it needn't be nearer the real one than the gap without."], "caution": "Some of these results are doubtful; see the notes after them.", "structure": {"cell": {"a": 7.849, "b": 13.587, "c": 8.475, "beta": 107.96}, "sites": [["K", "2a", 0, 0, 0], ["K", "4g", 0, 0.3279, 0], ["Ca", "4h", 0, 0.1659, 0.5], ["Pa", "2d", 0, 0.5, 0.5], ["Te", "4i", 0.2549, 0, 0.7139], ["Te", "8j", 0.2295, 0.3411, 0.7122]], "relaxed_in": "r²SCAN+rVV10", "starting_structure": "a calculated one from the Alexandria database"}, "values": {"refractive_index_at_long_wavelengths": 2.36, "electronic_permittivity": 5.58, "refractive_index_at_589_nm": 2.62, "refractive_index_at_589_nm_by_polarisation": {"perpendicular to the ab plane": 2.5, "along b": 2.68, "along a": 2.68}, "birefringence_at_long_wavelengths": 0.107, "birefringence_at_589_nm": 0.188, "abbe_number": null, "onset_of_direct_absorption_at_1_per_μm_eV": 2.49, "onset_above_band_gap_eV": 0.15, "onset_of_direct_absorption_at_10_per_μm_eV": 2.72, "direct_absorption_at_589_nm_per_μm": 0, "efficiency_of_an_ideal_solar_cell_0.5_μm_thick_by_direct_absorption_percent": 11.4}, "ground_state": {"method": "r²SCAN+rVV10", "program": "dft", "energy_above_hull_meV_per_atom": 0, "magnetic_order": "none"}, "notes_on_the_results": {"notes": ["Every transition is moved up by 0.89 eV, which makes the least direct gap 2.41 eV, as in HSE06. The band gap in HSE06 is 2.34 eV, and without phonons nothing is absorbed between the two.", "The transition across r²SCAN+rVV10's least direct gap, at Γ, is forbidden or nearly so: its Kane energy 2|p|²/m is under 0.01 eV. The first transition at that point whose mean Kane energy is 1 eV or more lies 1.74 eV higher.", "Some polarisation reaches 1 per μm at 2.47 eV, and at 2.67 eV all of them do, a spread of 0.19 eV. The first polarisation lies at 5° from a and the last nearly perpendicular to the ab plane, 89° apart. In between, the strongest absorption falls back to 1.1 per μm, at 2.63 eV.", "Up to 9 eV, the mean ε₂, smoothed by 0.1 eV, has peaks of 6.0 at 3.0 eV, 7.3 at 4.4 eV and 7.9 at 6.6 eV.", "The mean index rises by 0.3678 from 656 to 486 nm, for an Abbe number of 4.4, which doesn't count, since the crystal absorbs at or near those wavelengths.", "Sunlight (AM1.5G) offers 8.3 mA/cm² above the band gap of 2.34 eV, of which a film 500 nm thick on a mirror, with no reflection at its front, absorbs 6.1 by direct transitions. With only the radiative loss of a perfect absorber with that gap, a film's efficiency would be 11.4%.", "Spin–orbit coupling, which is left out, narrows the least direct gap by 0.32 eV, and may move the onsets by as much. The absorption at 589 nm could then be much stronger. A solar cell's efficiency could be far from this one."]}, "run_times": {"this_property": ["HSE06 single point with band energies (12 atoms, 36 k-points, bands at 5 k-points): 2.6 min on 32 vCPUs (Intel Xeon).", "r²SCAN+rVV10 single point with independent-particle optics (12 atoms, 36 k-points, 174 bands, k·p interpolation between the k-points): 2.9 min on 4 vCPUs (Intel Xeon).", "r²SCAN+rVV10 single point with independent-particle optics (12 atoms, 36 k-points, 1 k-point for the optics, 47 empty bands): 1.9 min on 4 vCPUs (Intel Xeon).", "Together these used 1.7 vCPU-hours."]}}